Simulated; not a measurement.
{"material": "amorphous Ge₁₄Te₇₈Se₈", "nominal_atomic_percent": {"Ge": 14.0, "Se": 8.0, "Te": 78.0}, "how_its_cells_were_made": "A learned potential (a NEP) cooled 6 melts of about 100 atoms (starting temperature 1200 K) at 0.7 K/ps, under 0.3 GPa, and another, PET-MAD, annealed them. VASP, in r²SCAN+rVV10 without spin, then relaxed each glass's atoms and volume at 0 K. The melts were cooled under a load, which was chosen to bring six trial glasses near their measured densities. So fast a quench leaves more disorder than a real glass has, and the composition may really crystallise or unmix.", "cell": "Number 6 of 6. One cell's values scatter about the glass's.", "atoms_in_the_cell": {"Ge": 14, "Se": 8, "Te": 78}, "structure": {"method": "A learned potential's quench, last relaxed in r²SCAN+rVV10 by our DFT code.", "cubic_cell_side_angstrom": 15.299, "positions_angstrom": {"Ge": [[5.09, 7.84, 1.37], [11.22, 4.37, 5.7], [8.35, 3.44, 8.65], [10.32, 3.21, 13.99], [0.21, 5.97, 9.3], [12.0, 8.75, 1.33], [0.3, 8.18, 12.12], [13.56, 11.83, 3.48], [14.89, 6.24, 0.24], [10.37, 11.93, 9.57], [14.7, 2.83, 10.44], [1.85, 2.56, 11.13], [1.45, 15.21, 8.78], [12.92, 15.09, 9.93]], "Se": [[6.74, 2.63, 7.09], [8.38, 3.7, 15.29], [2.78, 8.1, 0.93], [1.4, 6.16, 11.4], [13.51, 4.81, 9.89], [14.12, 4.47, 14.08], [15.09, 8.39, 14.47], [0.38, 12.88, 3.97]], "Te": [[2.27, 11.71, 0.29], [12.35, 3.34, 0.34], [8.23, 6.03, 8.71], [5.77, 7.02, 3.72], [1.87, 15.27, 11.33], [7.76, 14.63, 0.28], [5.54, 4.91, 6.74], [12.81, 0.26, 3.43], [5.15, 15.27, 0.76], [1.9, 5.51, 1.33], [13.4, 8.62, 10.84], [5.87, 6.15, 14.85], [8.6, 12.85, 2.36], [5.35, 6.36, 11.17], [0.69, 12.9, 7.97], [1.02, 9.04, 3.66], [8.49, 10.51, 8.4], [10.64, 1.15, 2.03], [3.37, 0.99, 7.4], [5.6, 8.55, 7.59], [1.73, 1.37, 14.91], [9.15, 10.98, 0.51], [14.28, 12.83, 10.31], [8.65, 6.39, 11.58], [7.49, 9.83, 10.95], [13.43, 3.23, 4.82], [13.41, 6.8, 2.31], [14.7, 5.59, 5.67], [8.91, 7.7, 14.37], [14.5, 1.3, 8.25], [2.05, 7.9, 5.88], [12.4, 12.77, 12.83], [11.67, 8.08, 14.12], [5.76, 0.86, 10.95], [4.09, 7.67, 13.33], [13.16, 1.41, 11.99], [10.88, 4.73, 11.92], [3.65, 7.71, 9.45], [9.26, 7.41, 5.34], [9.51, 0.26, 6.37], [7.91, 2.54, 11.13], [1.39, 4.41, 7.59], [10.29, 14.61, 9.42], [10.8, 2.8, 7.83], [5.62, 11.81, 11.63], [5.89, 10.17, 0.37], [9.7, 9.01, 2.7], [2.88, 3.33, 13.4], [11.38, 14.48, 14.83], [14.87, 8.37, 8.49], [5.15, 4.36, 2.55], [3.54, 3.43, 9.37], [6.79, 9.86, 4.39], [13.94, 9.76, 4.98], [7.73, 13.21, 6.05], [9.04, 5.87, 1.24], [9.78, 0.75, 13.11], [8.9, 4.73, 4.48], [8.6, 1.51, 4.0], [0.71, 11.82, 13.32], [3.95, 3.53, 4.89], [1.47, 1.44, 3.63], [10.73, 10.56, 6.04], [10.06, 11.3, 12.07], [13.24, 11.09, 1.01], [4.84, 12.68, 9.17], [3.47, 10.12, 6.88], [5.41, 11.55, 2.69], [5.79, 14.66, 4.66], [11.96, 6.83, 6.23], [3.4, 13.85, 5.77], [1.41, 14.29, 2.12], [2.07, 10.08, 11.63], [12.46, 11.31, 8.11], [11.61, 13.16, 4.6], [6.81, 14.61, 8.79], [3.86, 13.64, 14.26], [0.32, 2.88, 1.56]]}}, "density": {"method": "The volume that VASP's r²SCAN+rVV10 gave after the learned potential's quench.", "known_error": "It was about 4% under the measured density in 32 chalcogenide glasses and films.", "g_per_cm3": 5.38}, "thermal_conductivity": {"method": "Calculated by the harmonic theory of Allen and Feldman, in r²SCAN+rVV10 without spin, by our plane-wave PAW DFT code. That relaxed the cell's atoms again at its volume, to 0.003 eV/Å, and found its force constants by perturbation theory, at 300 eV and Γ. They were interpolated to 4×4×4 wavevectors. The long-ranged forces of the Born charges are left out in this cell, where the filled and empty levels at that k-point, which may be a defect's, lie within 0.5 eV, and the levels there are smeared by 0.05 eV. A mode's diffusivity sums its couplings to the others by the heat flux, and we gave that sum's delta function a Gaussian's standard deviation of 0.26 meV, which is four spacings of the lower half of the modes. The modes have Bose–Einstein statistics, and the structure is frozen at every temperature. Anharmonicity, the long free paths of sound waves, any electrons' heat and a film's interfaces are left out.", "known_error": "It usually reads low, and it failed its check on changes. For about 35 chalcogenide glasses and films at room temperature, it gave a median of about 0.75 of the measured value, and 0.6 to 1.15 for eight in ten. Most bulk selenides read about 0.7, as did Ge₂Sb₂Te₅, the best-measured film, while one laboratory's films and two Te-rich glasses mostly read high. It followed the changes among bulk Ge–Ga–Se glasses, but among like tellurides it did worse than assuming none. Other temperatures are unchecked, and many such glasses soften or crystallise below 600 K.", "at_300_k_w_per_m_k": 0.12, "along_x_y_and_z_at_300_k_w_per_m_k": [0.122, 0.121, 0.118], "by_temperature_w_per_m_k": {"100 K": 0.115, "150 K": 0.118, "200 K": 0.119, "250 K": 0.12, "300 K": 0.12, "400 K": 0.121, "500 K": 0.121, "600 K": 0.121}}, "run_times": ["r²SCAN+rVV10 relaxation, perturbation theory and Allen–Feldman sums in our DFT code (100 atoms): 3,485 s on 16 vCPUs (AMD EPYC)."]}